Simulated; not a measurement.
{"formula": "Yb2PdGe6", "space_group": "Amm2", "property": "Bader charges", "method": {"name": "r²SCAN, with Bader's analysis of the density", "program": "our DFT code", "known_error": "In our tests on over 100 crystals, our DFT code's and VASP's mean charges of an element differed by 0.01 e in the median, and by about 0.3 e at most, in perchlorates, where our DFT code's match a calculation with all the electrons."}, "notes": ["Sites are numbered by element in the order of the structure's list, and are given only where an element's atoms differ by 0.05 e or more.", "A Bader charge is not an oxidation state: in a salt it's usually smaller, and in an alloy it also counts how the atoms share the space.", "Our own script averages the atoms' charges, and gives any maximum of the density on a bond between two like atoms of a non-metal or metalloid to those atoms.", "Electrons between the atoms, as in an electride, count as an atom's unless the density has a maximum there.", "The values leave out spin–orbit coupling.", "The remaining notes are on the crystal's structure and ground state.", "A real form can lie above another if it is made at high pressure or temperature. DFT can also misrank two forms, as r²SCAN puts rutile above anatase, and hcp Co above bcc.", "r²SCAN binds trivalent Yb too weakly, by about 0.6 eV for each Yb atom beyond its usual error, and divalent YbCl₂ by 0.4, in our tests against measurement. It also puts Yb's filled 4f levels too high, which narrows the gap of a compound of divalent Yb or closes it."], "caution": "The crystal's structure or ground state is in some doubt; see the notes after the results.", "structure": {"cell": {"a": 4.114, "b": 3.964, "c": 22.131}, "sites": [["Yb", "2a", 0, 0, 0], ["Yb", "2a", 0, 0, 0.3376], ["Pd", "2b", 0.5, 0, 0.5583], ["Ge", "2a", 0, 0, 0.6226], ["Ge", "2a", 0, 0, 0.7342], ["Ge", "2b", 0.5, 0, 0.1256], ["Ge", "2b", 0.5, 0, 0.2372], ["Ge", "2b", 0.5, 0, 0.4477], ["Ge", "2b", 0.5, 0, 0.8798]], "relaxed_in": "r²SCAN", "starting_structure": "a calculated one from the Materials Project"}, "values": {"mean_charges_e": {"Yb": 1.44, "Pd": -0.87, "Ge": -0.33}, "charges_of_unlike_sites_e": {"Yb1": 1.47, "Yb2": 1.4, "Ge1": -0.01, "Ge2": -0.22, "Ge3": 0.06, "Ge4": -0.25, "Ge5": -0.77, "Ge6": -0.81}, "mean_basin_volumes_Å3": {"Yb": 16.1, "Pd": 20.1, "Ge": 21.4}}, "ground_state": {"method": "r²SCAN", "program": "our DFT code", "energy_above_hull_meV_per_atom": 94, "magnetic_order": "none"}, "notes_on_the_results": {"notes": ["The remaining notes are on the crystal's structure and ground state.", "Another structure of this formula, a measured one (COD 8100654) in space group Cmce, lies 92 meV per atom below the crystal.", "Spin–orbit coupling takes the ground state's density of states at the Fermi level from 0.63 to 1.31 per eV per atom. So large a change may come from a sharp peak, and is then unreliable."]}, "run_times": {"this_property": ["Our DFT code, r²SCAN single point with Bader charges (9 atoms, 560 k-points): 1.7 min on 4 vCPUs (AMD EPYC)."]}}